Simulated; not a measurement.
{"material": "amorphous Si₇₁B₂₉ oxide", "family": "silicate glasses and oxynitrides", "design": {"base": "Si", "second": "B", "second_percent": 29, "third": null, "third_percent": 0, "fourth": null, "fourth_percent": 0, "nitrogen": 0}, "nominal_atomic_percent": {"B": 10.16, "O": 64.97, "Si": 24.87}, "method": "One cell of this glass, which learned potentials quenched from the melt and DFT then relaxed. One cell's values scatter about the glass's. Springs kept the hot anions from pairing. So fast a quench leaves more disorder than a real glass has, and the composition may really crystallise or unmix. VASP then calculated the cells in r²SCAN+rVV10 at one k-point, without spin. A cell counts as relaxed if no force is over 0.15 eV/Å. A learned potential proposes how the ions follow a strain or a field, and directions in which it slides are pinned. That can leave one cell's modulus a fifth too high. The moduli are Voigt's averages, an upper bound. Neighbours are counted within 1.32 times the cation's usual distance to its three nearest anions, and their means are over the cations. The mean bond length averages each kind of bond's median. The formation energy is from the elements' crystals and molecules, whose runs had their own cutoff and k-meshes, with no correction. The electrons' responses are plain r²SCAN's. The spectrum is of independent electrons on a finer mesh, with the empty bands raised by HSE06's shift. Tauc's line is fitted where α is 30,000 to 200,000 per cm, and no gap is given where it ends well below the cells' lowest transitions. The index is at 633 nm, from ε∞ in a finite field, with that spectrum's dispersion.", "check_against_measurements": {"summary": "Against measurements on dense films and bulk glasses of oxides and oxynitrides, this method's mean error, and its root-mean-square error in a change, were: density 1% low and 5% (45 cases); Young's modulus 18% low and 21% (29 cases); index 1% high and 3% (34 cases); dielectric constant κ 3% low and 37% (76 cases); Tauc gap 13% low and 23% (31 cases, and 1 with no value). Over amorphous materials of all sorts, they were 1% high and 2% for 50 bond lengths, and 1% high and 13% for 53 coordination numbers. No formation energy or thermal conductivity was compared.", "properties": {"density": {"bar": "met", "least_change_taken_as_resolved": "12%"}, "Young's modulus": {"bar": "missed, with an error in a change of 21% (23% among films), against a bar of 11% and 64% for predicting no change", "least_change_taken_as_resolved": "26%"}, "refractive index": {"bar": "missed, with an error in a change of 4.1% among films, against a bar of 3.5% and 19% for predicting no change", "least_change_taken_as_resolved": "7%"}, "dielectric constant κ": {"bar": "missed, with an error in a change of 37% (45% among films), against a bar of 15% and 90% for predicting no change", "least_change_taken_as_resolved": "57%"}, "Tauc gap": {"bar": "missed, with an error in a change of 23%, against a bar of 9% and 39% for predicting no change", "least_change_taken_as_resolved": "26%"}, "mean bond length": {"bar": "missed, with an error in a change of 2.7% among films, against a bar of 2% and 22% for predicting no change", "least_change_taken_as_resolved": "4%"}, "mean coordination number": {"bar": "missed, with an error in a change of 13% (15% among films), against a bar of 10% and 69% for predicting no change", "least_change_taken_as_resolved": "17%"}}}, "atoms_in_the_cell": {"B": 10, "O": 65, "Si": 25}, "density_g_per_cm3": 2.114, "youngs_modulus_gpa": 55.091, "mean_coordination": 3.714, "mean_bond_length_angstrom": 1.562, "formation_energy_ev_per_atom": -2.863, "static_dielectric_constant": 3.635, "refractive_index": 1.458, "tauc_gap_ev": 8.118, "bulk_modulus_gpa": 32.654, "shear_modulus_gpa": 22.6, "electronic_dielectric_constant": 2.104, "hse06_gap_between_levels_at_gamma_ev": 7.508, "failures": [], "structure_from_the_learned_potential": {"cubic_cell_side_angstrom": 11.344, "positions_angstrom": {"B": [[0.292, 0.135, 4.101], [1.396, 5.49, 1.662], [3.448, 9.874, 0.775], [10.379, 10.511, 10.418], [6.426, 7.096, 8.383], [3.574, 10.313, 9.823], [4.93, 5.735, 1.373], [1.88, 7.863, 0.843], [10.397, 9.564, 4.759], [10.7, 8.506, 0.577]], "O": [[9.619, 6.596, 6.875], [9.562, 1.857, 1.423], [4.838, 2.193, 5.527], [7.976, 2.268, 8.494], [7.866, 11.16, 1.179], [5.252, 6.8, 2.167], [0.722, 8.525, 0.563], [1.569, 3.035, 6.241], [2.016, 6.503, 0.984], [6.861, 6.078, 9.177], [0.173, 10.108, 4.185], [10.281, 8.213, 4.872], [4.01, 9.491, 8.828], [9.393, 10.402, 5.188], [3.395, 2.095, 1.377], [3.533, 3.827, 10.846], [2.672, 7.402, 7.84], [3.402, 1.039, 3.693], [4.301, 4.629, 1.914], [6.766, 8.367, 8.705], [11.32, 10.415, 9.44], [9.149, 1.5, 4.033], [5.803, 4.05, 7.103], [7.657, 1.941, 11.038], [0.777, 6.712, 6.05], [0.909, 0.955, 7.821], [10.025, 9.423, 11.173], [7.337, 11.005, 3.736], [7.783, 0.917, 6.143], [3.545, 5.106, 6.418], [6.075, 9.407, 2.007], [4.091, 8.921, 6.301], [9.154, 8.899, 7.916], [6.834, 9.418, 6.368], [3.534, 2.951, 7.811], [1.753, 9.806, 7.526], [5.066, 10.881, 5.069], [8.467, 4.318, 10.132], [5.237, 5.721, 0.033], [1.773, 4.191, 1.458], [0.431, 5.767, 2.567], [10.221, 5.542, 4.617], [0.154, 7.431, 8.463], [5.677, 8.324, 4.305], [5.682, 6.763, 7.265], [1.496, 5.036, 7.97], [9.719, 0.337, 10.638], [9.202, 5.335, 2.236], [10.74, 3.386, 3.181], [4.318, 5.347, 8.907], [7.879, 6.45, 0.307], [5.712, 1.378, 7.786], [0.502, 0.894, 5.207], [9.996, 7.667, 1.38], [9.335, 6.777, 9.557], [2.478, 11.127, 9.666], [0.046, 0.766, 2.916], [3.161, 10.75, 1.766], [5.977, 3.532, 9.925], [5.497, 0.633, 2.082], [7.573, 10.934, 8.388], [7.707, 7.48, 2.735], [2.899, 0.639, 6.197], [3.039, 8.571, 0.837], [4.189, 10.28, 11.036]], "Si": [[8.704, 0.955, 0.399], [10.569, 6.78, 5.56], [6.689, 10.892, 2.25], [1.253, 10.925, 8.608], [4.091, 0.813, 5.118], [4.859, 5.36, 7.374], [3.885, 0.8, 2.177], [2.486, 4.043, 7.131], [10.49, 4.967, 3.143], [4.978, 2.639, 7.083], [4.808, 4.612, 10.247], [10.217, 1.9, 2.883], [3.258, 3.665, 1.081], [6.158, 7.981, 2.795], [1.476, 1.407, 6.369], [8.688, 6.763, 1.668], [7.304, 1.031, 7.686], [8.139, 5.9, 10.165], [3.132, 8.928, 7.581], [1.282, 6.623, 7.597], [9.889, 7.466, 8.221], [7.516, 3.028, 9.867], [5.439, 9.361, 5.521], [7.602, 9.424, 7.804], [8.402, 0.283, 4.785]]}}, "structure_relaxed_by_dft": {"cubic_cell_side_angstrom": 11.327, "positions_angstrom": {"B": [[0.311, 0.127, 4.081], [1.396, 5.469, 1.664], [3.461, 9.857, 0.771], [10.354, 10.489, 10.392], [6.409, 7.098, 8.378], [3.569, 10.315, 9.803], [4.914, 5.722, 1.37], [1.887, 7.839, 0.836], [10.392, 9.54, 4.751], [10.679, 8.487, 0.584]], "O": [[9.606, 6.586, 6.881], [9.551, 1.862, 1.411], [4.836, 2.201, 5.515], [7.968, 2.281, 8.474], [7.86, 11.144, 1.178], [5.233, 6.787, 2.168], [0.718, 8.488, 0.566], [1.571, 3.035, 6.224], [2.032, 6.481, 0.996], [6.847, 6.076, 9.168], [0.182, 10.082, 4.17], [10.264, 8.192, 4.867], [4.004, 9.494, 8.803], [9.392, 10.381, 5.191], [3.395, 2.075, 1.363], [3.514, 3.821, 10.817], [2.677, 7.394, 7.821], [3.387, 1.044, 3.694], [4.287, 4.608, 1.902], [6.749, 8.37, 8.709], [11.282, 10.383, 9.403], [9.14, 1.476, 4.013], [5.798, 4.057, 7.092], [7.635, 1.936, 11.017], [0.775, 6.693, 6.048], [0.892, 0.96, 7.805], [10.005, 9.403, 11.156], [7.334, 10.956, 3.733], [7.772, 0.914, 6.13], [3.535, 5.106, 6.396], [6.066, 9.383, 1.989], [4.08, 8.917, 6.278], [9.141, 8.892, 7.912], [6.823, 9.409, 6.367], [3.533, 2.955, 7.803], [1.742, 9.794, 7.503], [5.07, 10.878, 5.061], [8.454, 4.317, 10.13], [5.215, 5.72, 0.027], [1.759, 4.165, 1.455], [0.429, 5.752, 2.57], [10.192, 5.529, 4.617], [0.163, 7.425, 8.462], [5.667, 8.319, 4.296], [5.675, 6.769, 7.249], [1.5, 5.03, 7.972], [9.703, 0.338, 10.615], [9.188, 5.316, 2.229], [10.726, 3.374, 3.189], [4.306, 5.352, 8.884], [7.855, 6.45, 0.316], [5.705, 1.38, 7.774], [0.518, 0.885, 5.187], [9.97, 7.66, 1.396], [9.324, 6.772, 9.555], [2.453, 11.106, 9.652], [0.061, 0.761, 2.893], [3.174, 10.714, 1.782], [5.962, 3.533, 9.902], [5.494, 0.63, 2.1], [7.567, 10.928, 8.386], [7.69, 7.456, 2.751], [2.904, 0.645, 6.206], [3.039, 8.559, 0.809], [4.191, 10.294, 11.016]], "Si": [[8.691, 0.957, 0.393], [10.546, 6.765, 5.56], [6.684, 10.866, 2.246], [1.233, 10.909, 8.589], [4.086, 0.82, 5.115], [4.851, 5.367, 7.352], [3.881, 0.792, 2.183], [2.484, 4.043, 7.119], [10.472, 4.953, 3.145], [4.977, 2.645, 7.072], [4.79, 4.611, 10.224], [10.21, 1.892, 2.871], [3.243, 3.643, 1.071], [6.144, 7.962, 2.79], [1.473, 1.407, 6.358], [8.67, 6.749, 1.676], [7.299, 1.036, 7.674], [8.121, 5.9, 10.158], [3.125, 8.924, 7.56], [1.286, 6.615, 7.595], [9.88, 7.463, 8.222], [7.502, 3.031, 9.851], [5.433, 9.355, 5.511], [7.59, 9.417, 7.806], [8.394, 0.267, 4.779]]}}, "run_times": ["melt and quench on the learned potential PET-MAD-S 1.6, 4 runs (97 to 100 atoms): 4,007 to 4,420 s each on 4 vCPUs (AMD EPYC, Intel Xeon).", "r²SCAN+rVV10 relaxation in VASP, 6 runs (97 to 100 atoms): 231 to 648 s each on 16 vCPUs (AMD EPYC, Intel Xeon).", "r²SCAN response to a field in VASP, 4 runs (97 to 100 atoms): 569 to 1,422 s each on 16 vCPUs (AMD EPYC, Intel Xeon).", "r²SCAN response to a field in VASP (again, by damped steps, as the Born charges had missed their sum rule), 3 runs (97 to 100 atoms): 1,090 to 2,147 s each on 16 vCPUs (AMD EPYC, Intel Xeon).", "r²SCAN+rVV10 force constants in VASP, 4 runs (97 to 100 atoms): 426 to 659 s each on 16 vCPUs (AMD EPYC, Intel Xeon).", "r²SCAN+rVV10 elastic constants in VASP, 6 runs (97 to 100 atoms): 658 to 1,314 s each on 16 vCPUs (AMD EPYC, Intel Xeon).", "HSE06 levels in VASP, 4 runs (97 to 100 atoms): 112 to 156 s each on 16 vCPUs (AMD EPYC, Intel Xeon).", "r²SCAN optical spectrum in VASP, 4 runs (97 to 100 atoms): 348 to 626 s each on 16 vCPUs (AMD EPYC, Intel Xeon).", "melt and quench on the learned potential PET-MAD-S 1.6 (with VASP's single points, to correct its pressure), 2 runs (97 to 100 atoms): 2,573 to 3,100 s each on 4 vCPUs (Intel Xeon)."]}